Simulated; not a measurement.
{"formula": "CsOH", "space_group": "Pnma", "property": "Seebeck coefficient against doping and temperature", "of": {"carriers": "electrons"}, "method": {"name": "Boltzmann equation at a constant relaxation time, on HSE06's bands with spin–orbit coupling", "program": "The DFT code and BoltzTraP2 26.3.1", "known_error": "In our only tests with gaps over 1 eV in r²SCAN, on three oxides and TiCoSb, whose gaps reach 2.2 eV, it fell short of all 14 measured coefficients, typically by a third. Our tests had bands that were fitted to HSE06's levels at fewer k-points. Our checks add no k-points between the lines that a note describes, so a value can occasionally be off by several times what they show, above all where many bands cross near an edge, as in a supercell."}, "notes": ["Each mass is that of one parabolic band with as many electrons and the same conductivity or Seebeck coefficient.", "The values without an axis are for grains of all orientations side by side.", "While one sign of carrier conducts, the coefficient depends on how the relaxation time changes with energy, and not on its length. The second set of values has scattering in proportion to the density of states, which in doped crystals missed measurements by more, nearly always falling short, and sometimes had the wrong sign.", "Doping only moves the Fermi level in the static crystal's bands, which is crude at 10²¹ per cm³. Phonon drag and polarons are left out, and whether the crystal can be so doped or so heated isn't calculated.", "The remaining notes are on the crystal's structure and ground state.", "The gap in r²SCAN is typically 20 to 30% too narrow, by our tests."], "values": {"net_doping_per_cm3": [1e+18, 1e+19, 1e+20, 1e+21], "seebeck_coefficient_microvolt_per_K": {"300 K": [-366, -180, -69, -34], "600 K": [-476, -285, -143, -64], "900 K": [-566, -372, -206, -90]}, "seebeck_coefficient_with_scattering_by_density_of_states_microvolt_per_K": {"300 K": [-320, -138, 3, -25], "600 K": [-402, -208, -38, -36], "900 K": [-459, -263, -86, -41]}, "seebeck_coefficient_by_axis_microvolt_per_K": {"a": {"300 K": [-366, -180, -73, -34], "600 K": [-481, -290, -152, -64], "900 K": [-575, -381, -215, -90]}, "b": {"300 K": [-366, -180, -75, -36], "600 K": [-484, -293, -157, -69], "900 K": [-582, -388, -222, -96]}, "c": {"300 K": [-366, -178, -57, -25], "600 K": [-462, -269, -112, -50], "900 K": [-533, -338, -166, -75]}}, "conductivity_over_relaxation_time_1e18_per_ohm_m_s": {"300 K": [0.075, 0.75, 6.7, 41], "600 K": [0.07, 0.69, 6.1, 40], "900 K": [0.06, 0.6, 5.4, 39]}, "conductivity_over_relaxation_time_by_axis_1e18_per_ohm_m_s": {"a": {"300 K": [0.074, 0.73, 6.7, 48], "600 K": [0.07, 0.69, 6.3, 47], "900 K": [0.063, 0.62, 5.8, 45]}, "b": {"300 K": [0.078, 0.78, 7.2, 55], "600 K": [0.074, 0.74, 6.8, 55], "900 K": [0.068, 0.68, 6.4, 53]}, "c": {"300 K": [0.073, 0.73, 6.2, 18], "600 K": [0.065, 0.64, 5.1, 19], "900 K": [0.051, 0.5, 4.1, 19]}}, "fermi_level_above_the_conduction_band_bottom_eV": {"300 K": [-0.04, 0.03, 0.19, 0.43], "600 K": [-0.15, -0.02, 0.15, 0.43], "900 K": [-0.29, -0.11, 0.1, 0.42]}, "conductivity_mass_in_electron_masses": {"300 K": [0.38, 0.38, 0.42, 0.69], "600 K": [0.4, 0.41, 0.46, 0.7], "900 K": [0.47, 0.47, 0.52, 0.72]}, "seebeck_mass_in_electron_masses": {"300 K": [0.37, 0.37, 0.51, 1.1], "600 K": [0.44, 0.45, 0.61, 1.1], "900 K": [0.58, 0.6, 0.72, 1.1]}, "highest_power_factor_over_relaxation_time_1e10_W_per_m_K2_s": {"300 K": 6.1, "600 K": 19, "900 K": 34}, "doping_at_that_power_factor_per_cm3": {"300 K": 4e+20, "600 K": 5e+20, "900 K": 6e+20}, "seebeck_coefficient_at_that_power_factor_microvolt_per_K": {"300 K": -53, "600 K": -90, "900 K": -117}, "with_a_coefficient_of_at_least_100_microvolt_per_K": {"highest_power_factor_over_relaxation_time_1e10_W_per_m_K2_s": {"300 K": 2.6, "600 K": 19}, "doping_at_that_power_factor_per_cm3": {"300 K": 2e+19, "600 K": 4e+20}, "seebeck_coefficient_at_that_power_factor_microvolt_per_K": {"300 K": -120, "600 K": -100}}, "gap_of_these_bands_eV": 5.4}, "structure": {"cell": {"a": 4.502, "b": 4.332, "c": 11.414}, "sites": [["Cs", "4c", 0.2466, 0.25, 0.1117], ["O", "4c", 0.222, 0.25, 0.844], ["H", "4c", 0.377, 0.25, 0.7849]], "relaxed_in": "r²SCAN", "starting_structure": "a calculated one from the Materials Cloud three-dimensional crystals database, as copied in the data set Massive Atomic Diversity"}, "ground_state": {"method": "r²SCAN", "program": "dft", "energy_above_hull_meV_per_atom": 0, "magnetic_order": "none"}, "notes_on_the_results": {"notes": ["HSE06's levels were calculated at every k-point. A rough fit to them, from r²SCAN's bands, served only to choose the first of those k-points.", "The bands have a gap of 5.40 eV, against a gap of 4.52 eV in r²SCAN with spin–orbit coupling.", "Within 0.3 eV of their bottom, the conduction bands have minima at Γ (one valley), at Γ (one valley, 0.20 eV higher) and at Γ (one valley, 0.26 eV higher).", "The sums count the calculated bands' states within 1.2 eV of the band edges, with BoltzTraP2's limit on the Fermi function's argument (fd._FD_XMAX) set to 60. For the second set, our script finds the mean squared velocity at each energy in bins of 0.005 meV, on up to eight randomly shifted k-meshes.", "BoltzTraP2 interpolated the bands from 747 k-points that symmetry leaves distinct, and misses further points near the edges by about 1 meV. The crystal's lattice planes lie up to 11.4 Å apart, so each k-point near a band edge was put on a line of 16 across the zone, at right angles to those planes. As a check, the sums were repeated with lines of half as many, and with a Fourier series that is smoother from one line to the next, each time with other random shifts. That changes the given tables of Seebeck coefficients and conductivities by 3% or less, with a coefficient's size taken as at least 86 μV/K and at most 500.", "The highest power factor is sought among the dopings of 10¹⁷ to 10²¹ per cm³ that give the coefficient the carriers' own sign, and leave the Fermi level within 0.5 eV of the gap. At 300 and 600 K its coefficient is under 100 μV/K in size, so the carriers' own conduction of heat would leave a poor thermoelectric."]}, "run_times": {"this_property": ["r²SCAN+SOC single point with band energies, 4 runs (12 atoms, 48 k-points): from 7 s (bands at 12 k-points) to 20 s (bands at 137 k-points) on 16 vCPUs (AMD EPYC), summing to 44 s.", "r²SCAN+SOC single point with band energies (12 atoms, 48 k-points, bands at 1 k-point): 19 s on 4 vCPUs (Intel Xeon).", "Gaussian-process model of a hybrid's correction to the bands, 4 runs: 1 to 3 s each on 4 vCPUs (AMD EPYC), summing to 9 s.", "HSE06+SOC single point with band energies, 3 runs (12 atoms, 24 k-points, light settings): from 59 s (bands at 28 k-points) to 65 s (bands at 20 k-points) on 16 vCPUs (AMD EPYC), summing to 3.1 min.", "HSE06+SOC single point with band energies, 5 runs (12 atoms, 24 k-points, light settings): from 50 s (bands at 6 k-points) to 31 min (bands at 199 k-points) on 16 vCPUs (Intel Xeon), summing to 73 min.", "BoltzTraP2, band interpolation and Boltzmann transport, 3 runs (12 atoms, 12 bands): from 16 s (407 irreducible k-points) to 27 s (747 irreducible k-points) on 4 vCPUs (AMD EPYC), summing to 68 s.", "BoltzTraP2, band interpolation and search for valleys (12 atoms, 12 bands, 178 irreducible k-points): 3 s on 4 vCPUs (AMD EPYC).", "Together these used 20 vCPU-hours."]}}